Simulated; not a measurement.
{"material": "amorphous SiO₂/largely crystalline HfO₂ with an oxide layer of 50% Mg and 50% Nb", "family": "dipole layers between amorphous silica and largely crystalline hafnia", "design": {"dopant": "Nb", "codopant": "Mg", "share": 50}, "added_cations_1e14_per_cm2": {"Mg": 3.63, "Nb": 3.63}, "method": "Learned potentials made this structure. NEP89 quenched the two films, and PET-MAD relaxed them, and then, with every mass set to 25 u, melted the middle of the stack at 5000 K, held it at 3200 K for 4.5 ps, cooled it to 1400 K in 9 ps and then to 100 K, and relaxed it. r²SCAN at 500 eV (PAW, Γ point, dipole correction) then relaxed it for up to 12 steps, towards 0.12 eV/Å. Atoms tagged 0 stayed where the potentials put them, and those tagged 2 moved as one body. The undoped stacks' and crystalline oxides' values were calculated beforehand in the DFT code, with the same PAW files. A threshold shift is the vacuum step of a blank, which is the same stack with a layer of HfO₂, less this stack's.", "check_against_measurements": "This method missed its check: for six elements, differences between mean shifts were 0.32 V off, where 0.25 was allowed and predicting no change gives 0.44. That supports a large change's direction, and not its size. The other quantities are unchecked. No measured shift was compared for Nb.", "limits": "There is no silicon channel, gate metal or fixed charge, and the layer was put at the interface by hand. The potentials have no explicit long-range electrostatics. PET-MAD's energies favour large dipoles more than r²SCAN's do, so it probably exaggerates differences between layers. The slab's free faces can set its gap. The melt's height is fixed by an assumed volume for each oxide, which the added thickness mostly repeats.", "note": "This is one small glass. Its step scatters from glass to glass by 0.6 to 1.2 V, depending on the layer, so only the mean of many is a prediction. A state's shares are as the DFT code divides it among the atoms, and another division would give other shares.", "zero_of_the_shifts": "The blank only adds HfO₂ to HfO₂, which should shift nothing, yet its vacuum step lies 0.26 ± 0.05 V from that of the stack with no layer, for an unknown cause. So the zero of these shifts is unsure by about that much, and those from the blank were mostly more negative than the measured ones. This layer's mean shift is negative from the blank and positive from the stack with no layer, so the calculation doesn't show which way it moves a threshold.", "threshold_shift_of_all_cells_V": {"mean": -0.062, "standard_error": 0.082, "cells": 128, "mean_from_the_stack_with_no_layer": 0.203}, "r2SCAN": {"vacuum_step_hafnia_less_silica_eV": -0.2, "slab_gap_eV": 2.327, "highest_filled_state_shares": {"Si": 0.0, "O": 0.95, "Hf": 0.05, "Mg": 0.0, "Nb": 0.0}, "lowest_empty_state_shares": {"Si": 0.03, "O": 0.3, "Hf": 0.0, "Mg": 0.01, "Nb": 0.67}, "threshold_shift_V": -1.583, "largest_force_left_eV_per_angstrom": 0.161, "dopants": {"Mg": {"effective_coordination_number": 4.36, "oxygen_bond_angstrom": 2.021, "share_of_its_oxygens_on_Si": 0.35, "share_of_its_oxygens_on_Hf": 0.47}, "Nb": {"effective_coordination_number": 4.33, "oxygen_bond_angstrom": 1.903, "share_of_its_oxygens_on_Si": 0.53, "share_of_its_oxygens_on_Hf": 0.24}}, "Si_O_Si_bridges": 42, "oxygens_on_one_Si": 13, "O_O_bonds": 0}, "structure_from_the_learned_potentials": {"cell_angstrom": [10.5, 10.5, 29.0], "elements": "Si Si Si O O Si O Si O O O O O Si O Si O Si O O O Si O O Si O O O O O Si Si Si O Si Si O Si O O O O Si O Si O O O O O Si Si O O O Si Si O O O Si O O Si O O O O O O O O O O Hf O Hf Hf Hf O O Hf O O O O O O Hf Hf O Hf Hf O O Hf Hf O O Hf Hf Hf O O O Hf O Hf O Hf Hf O O O O O Hf O O Hf O O O O O O O O O O Hf O O O O O Hf O O Hf O O O Hf O Mg Mg O O Nb Nb O O O O O O O Nb O Mg Nb Mg O O O", "tags": "0111111110000101010111011111001000110011111001111100000000010000100101112111222211211221122121221212212121112212111211221111212112112221212222211111111111111111111111", "positions_angstrom": [[6.223, 4.49, 6.65], [6.265, 4.174, 9.784], [8.607, 2.66, 10.749], [3.615, 2.962, 12.448], [7.964, 6.906, 10.26], [0.999, 5.677, 10.959], [0.876, 5.11, 9.443], [9.038, 7.233, 11.407], [10.03, 5.98, 11.626], [4.187, 0.811, 6.0], [7.568, 8.087, 6.101], [6.368, 3.982, 8.178], [7.666, 4.291, 5.902], [7.789, 1.031, 15.95], [9.73, 7.758, 7.582], [4.676, 2.076, 11.617], [4.166, 2.169, 8.194], [5.644, 3.205, 16.017], [9.373, 4.705, 7.837], [8.818, 2.077, 12.246], [0.048, 0.18, 13.265], [1.517, 0.407, 12.6], [4.89, 8.663, 6.455], [1.621, 5.72, 16.16], [9.126, 0.941, 13.353], [5.676, 5.666, 9.958], [5.054, 6.04, 13.414], [6.916, 10.101, 10.872], [3.679, 10.112, 8.293], [10.27, 10.38, 7.31], [7.445, 0.096, 9.425], [9.988, 9.17, 8.324], [6.169, 7.696, 6.91], [6.127, 0.39, 8.475], [6.373, 7.123, 9.986], [2.031, 3.247, 12.742], [9.416, 6.224, 5.553], [9.2, 7.764, 6.048], [10.015, 3.176, 10.21], [1.728, 4.635, 11.935], [1.396, 1.908, 12.004], [10.03, 8.475, 11.023], [1.085, 8.618, 10.545], [8.571, 9.499, 9.001], [10.389, 3.931, 8.849], [5.629, 7.9, 11.228], [8.125, 1.529, 9.705], [7.671, 3.97, 10.582], [1.786, 7.153, 10.847], [9.008, 1.567, 14.881], [9.216, 4.729, 6.206], [3.746, 9.859, 6.673], [6.428, 7.874, 8.534], [5.076, 3.48, 6.045], [2.205, 9.547, 6.133], [0.645, 10.102, 5.977], [0.906, 2.618, 6.307], [0.977, 9.071, 8.944], [0.717, 1.18, 5.505], [5.38, 3.098, 10.59], [3.995, 2.358, 6.574], [5.842, 6.102, 6.612], [2.51, 2.918, 6.182], [4.596, 0.791, 8.956], [4.253, 0.897, 10.542], [0.59, 2.769, 7.927], [10.373, 3.712, 5.631], [1.795, 9.747, 11.477], [10.183, 8.895, 5.282], [5.955, 3.231, 17.652], [6.409, 1.729, 15.475], [1.231, 8.823, 16.282], [9.815, 4.697, 21.896], [4.497, 3.308, 19.74], [8.201, 4.947, 18.376], [4.622, 6.045, 20.047], [1.066, 0.562, 22.189], [6.314, 8.47, 23.286], [2.81, 3.224, 23.288], [6.314, 9.944, 21.897], [6.361, 5.829, 18.107], [9.899, 2.093, 19.349], [6.314, 1.972, 21.703], [1.025, 0.846, 20.056], [7.968, 8.542, 19.81], [4.562, 1.927, 23.661], [1.064, 1.932, 23.661], [4.531, 0.823, 20.092], [6.264, 2.161, 19.55], [9.814, 3.226, 23.288], [2.816, 9.947, 21.903], [9.852, 7.667, 19.624], [6.311, 3.223, 23.288], [8.073, 6.048, 20.049], [1.064, 7.18, 23.662], [9.817, 8.475, 23.29], [4.538, 10.013, 18.46], [2.815, 1.974, 21.703], [6.171, 0.695, 18.216], [4.564, 0.56, 22.188], [4.562, 5.809, 22.182], [7.871, 9.976, 18.323], [6.317, 7.221, 21.699], [4.629, 10.184, 15.964], [8.06, 1.928, 23.66], [1.24, 9.93, 18.01], [6.214, 8.674, 17.96], [2.666, 2.17, 19.514], [8.065, 7.178, 23.655], [1.064, 5.814, 22.186], [6.286, 7.357, 19.584], [1.06, 4.374, 23.715], [8.035, 3.343, 19.532], [0.936, 3.42, 19.698], [2.656, 3.589, 17.844], [4.563, 4.369, 23.709], [1.06, 4.99, 18.302], [1.063, 6.127, 20.03], [9.82, 1.977, 21.705], [2.815, 8.473, 23.288], [4.61, 8.6, 19.945], [9.767, 9.291, 18.233], [2.891, 6.079, 18.229], [5.432, 1.266, 12.83], [8.062, 4.37, 23.711], [8.153, 0.812, 19.949], [9.817, 9.947, 21.902], [9.793, 6.273, 18.153], [9.881, 3.81, 17.639], [6.313, 4.694, 21.896], [2.88, 7.484, 19.644], [8.463, 1.517, 17.332], [4.566, 7.176, 23.655], [2.813, 7.224, 21.701], [9.825, 7.226, 21.702], [7.032, 7.169, 15.263], [8.063, 5.809, 22.184], [1.184, 8.636, 19.663], [2.811, 4.697, 21.9], [8.064, 0.559, 22.188], [4.566, 9.617, 23.713], [8.063, 9.619, 23.714], [1.066, 9.623, 23.718], [4.489, 4.77, 18.362], [4.46, 7.255, 15.973], [10.125, 2.371, 16.339], [2.695, 3.952, 15.773], [4.526, 4.627, 16.226], [4.192, 2.431, 15.386], [2.463, 7.436, 15.905], [6.802, 9.126, 12.472], [2.592, 7.619, 14.107], [7.617, 9.955, 16.143], [2.77, 0.355, 13.682], [7.932, 10.368, 13.352], [8.102, 7.741, 12.638], [0.441, 1.306, 17.693], [6.695, 4.226, 15.26], [4.454, 0.763, 14.505], [1.634, 3.291, 14.288], [4.089, 7.6, 12.809], [5.727, 5.953, 15.082], [6.028, 8.705, 15.94], [3.059, 8.661, 17.906], [2.932, 0.728, 18.115], [5.338, 9.144, 13.618]]}, "structure_after_r2SCAN": {"cell_angstrom": [10.5, 10.5, 29.0], "elements": "Si Si Si O O Si O Si O O O O O Si O Si O Si O O O Si O O Si O O O O O Si Si Si O Si Si O Si O O O O Si O Si O O O O O Si Si O O O Si Si O O O Si O O Si O O O O O O O O O O Hf O Hf Hf Hf O O Hf O O O O O O Hf Hf O Hf Hf O O Hf Hf O O Hf Hf Hf O O O Hf O Hf O Hf Hf O O O O O Hf O O Hf O O O O O O O O O O Hf O O O O O Hf O O Hf O O O Hf O Mg Mg O O Nb Nb O O O O O O O Nb O Mg Nb Mg O O O", "tags": "0111111110000101010111011111001000110011111001111100000000010000100101112111222211211221122121221212212121112212111211221111212112112221212222211111111111111111111111", "positions_angstrom": [[6.223, 4.49, 6.65], [6.222, 4.192, 9.775], [8.58, 2.644, 10.683], [3.566, 2.904, 12.485], [8.002, 6.836, 10.185], [1.026, 5.642, 10.925], [0.923, 5.076, 9.408], [9.065, 7.18, 11.343], [10.053, 5.929, 11.571], [4.187, 0.811, 6.0], [7.568, 8.087, 6.101], [6.368, 3.982, 8.178], [7.666, 4.291, 5.902], [7.87, 1.173, 15.77], [9.73, 7.758, 7.582], [4.65, 2.115, 11.569], [4.166, 2.169, 8.194], [5.706, 3.318, 15.72], [9.373, 4.705, 7.837], [8.84, 2.006, 12.132], [0.1, 0.141, 13.178], [1.558, 0.36, 12.509], [4.89, 8.663, 6.455], [1.603, 5.709, 15.798], [9.182, 0.905, 13.251], [5.66, 5.689, 9.936], [5.084, 6.102, 13.161], [6.962, 10.17, 10.866], [3.679, 10.112, 8.293], [10.27, 10.38, 7.31], [7.457, 0.114, 9.402], [9.988, 9.17, 8.324], [6.169, 7.696, 6.91], [6.127, 0.39, 8.475], [6.412, 7.11, 9.96], [1.962, 3.165, 12.663], [9.416, 6.224, 5.553], [9.2, 7.764, 6.048], [9.984, 3.224, 10.21], [1.724, 4.586, 11.914], [1.396, 1.849, 11.863], [10.056, 8.421, 10.966], [1.111, 8.566, 10.512], [8.571, 9.499, 9.001], [10.389, 3.931, 8.849], [5.694, 7.95, 11.155], [8.153, 1.558, 9.574], [7.594, 3.918, 10.598], [1.814, 7.104, 10.789], [9.093, 1.658, 14.706], [9.216, 4.729, 6.206], [3.746, 9.859, 6.673], [6.428, 7.874, 8.534], [5.076, 3.48, 6.045], [2.205, 9.547, 6.133], [0.645, 10.102, 5.977], [0.906, 2.618, 6.307], [0.977, 9.071, 8.944], [0.717, 1.18, 5.505], [5.237, 3.183, 10.534], [3.995, 2.358, 6.574], [5.842, 6.102, 6.612], [2.51, 2.918, 6.182], [4.596, 0.791, 8.956], [4.229, 0.912, 10.528], [0.59, 2.769, 7.927], [10.373, 3.712, 5.631], [1.851, 9.686, 11.419], [10.183, 8.895, 5.282], [6.009, 3.374, 17.346], [6.489, 1.848, 15.237], [1.16, 8.785, 15.993], [9.804, 4.81, 21.513], [4.512, 3.426, 19.387], [8.198, 5.038, 17.964], [4.6, 6.153, 19.654], [1.054, 0.675, 21.806], [6.303, 8.583, 22.903], [2.799, 3.337, 22.905], [6.303, 10.057, 21.514], [6.362, 5.953, 17.697], [9.879, 2.182, 18.846], [6.303, 2.085, 21.32], [0.999, 0.953, 19.61], [7.972, 8.627, 19.505], [4.551, 2.04, 23.278], [1.053, 2.045, 23.278], [4.496, 0.948, 19.723], [6.297, 2.275, 19.204], [9.803, 3.339, 22.906], [2.804, 10.06, 21.52], [9.858, 7.769, 19.257], [6.3, 3.336, 22.905], [8.055, 6.139, 19.648], [1.053, 7.293, 23.279], [9.806, 8.588, 22.907], [4.531, 10.126, 18.127], [2.804, 2.087, 21.32], [6.156, 0.802, 17.898], [4.553, 0.673, 21.805], [4.551, 5.922, 21.799], [7.864, 10.071, 18.062], [6.306, 7.334, 21.316], [4.69, 10.278, 15.789], [8.049, 2.041, 23.277], [1.222, 10.049, 17.634], [6.221, 8.776, 17.657], [2.667, 2.269, 19.151], [8.054, 7.29, 23.272], [1.052, 5.927, 21.803], [6.292, 7.446, 19.222], [1.049, 4.487, 23.332], [8.072, 3.468, 19.146], [0.905, 3.508, 19.251], [2.694, 3.702, 17.508], [4.552, 4.482, 23.326], [1.034, 5.088, 17.912], [1.078, 6.231, 19.634], [9.809, 2.09, 21.322], [2.804, 8.586, 22.905], [4.589, 8.699, 19.59], [9.757, 9.419, 17.918], [2.89, 6.234, 17.78], [5.529, 1.363, 12.712], [8.051, 4.483, 23.328], [8.127, 0.93, 19.63], [9.806, 10.06, 21.519], [9.79, 6.375, 17.778], [9.894, 3.91, 17.161], [6.302, 4.807, 21.513], [2.87, 7.597, 19.265], [8.449, 1.617, 17.191], [4.554, 7.288, 23.272], [2.802, 7.337, 21.318], [9.814, 7.339, 21.319], [7.084, 7.326, 14.942], [8.052, 5.922, 21.801], [1.189, 8.746, 19.289], [2.8, 4.81, 21.517], [8.053, 0.672, 21.806], [4.555, 9.73, 23.33], [8.052, 9.732, 23.331], [1.055, 9.736, 23.335], [4.49, 4.876, 18.019], [4.507, 7.347, 15.669], [10.53, 2.633, 15.73], [2.76, 4.029, 15.5], [4.566, 4.721, 15.886], [4.24, 2.51, 15.168], [2.459, 7.46, 15.698], [6.854, 9.112, 12.419], [2.588, 7.671, 13.894], [7.663, 10.093, 15.903], [2.806, 0.373, 13.574], [8.015, 10.317, 13.279], [8.126, 7.701, 12.542], [0.455, 1.399, 17.17], [6.749, 4.341, 14.96], [4.512, 0.833, 14.336], [1.47, 3.161, 14.217], [4.115, 7.692, 12.694], [5.785, 6.079, 14.824], [6.078, 8.806, 15.69], [3.058, 8.772, 17.51], [2.924, 0.836, 17.748], [5.342, 9.251, 13.491]]}, "run_times": ["melt and quench of 2 cells with the learned potential PET-MAD, 64 runs (166 atoms): 3,460 to 5,289 s each on 4 vCPUs (AMD EPYC).", "r²SCAN relaxation, 128 runs (166 atoms): 103 to 1,461 s each on 16 vCPUs (AMD EPYC, Intel Xeon).", "HSE06 single point, 4 runs (166 atoms): 423 to 511 s each on 16 vCPUs (AMD EPYC)."]}